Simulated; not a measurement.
{"material": "amorphous Ba₃₅B₃₃Al₃₂ oxide", "family": "silicate glasses and oxynitrides", "design": {"base": "B", "second": "Ba", "second_percent": 35, "third": "Al", "third_percent": 32, "fourth": null, "fourth_percent": 0, "nitrogen": 0}, "nominal_atomic_percent": {"Al": 13.76, "B": 14.19, "Ba": 15.05, "O": 56.99}, "method": "One cell of this glass, which learned potentials quenched from the melt and DFT then relaxed. One cell's values scatter about the glass's. Springs kept the hot anions from pairing. So fast a quench leaves more disorder than a real glass has, and the composition may really crystallise or unmix. VASP then calculated the cells in r²SCAN+rVV10 at one k-point, without spin. A cell counts as relaxed if no force is over 0.15 eV/Å. A learned potential proposes how the ions follow a strain or a field, and directions in which it slides are pinned. That can leave one cell's modulus a fifth too high. The moduli are Voigt's averages, an upper bound. Neighbours are counted within 1.32 times the cation's usual distance to its three nearest anions, and their means are over the cations. The mean bond length averages each kind of bond's median. The formation energy is from the elements' crystals and molecules, whose runs had their own cutoff and k-meshes, with no correction. The electrons' responses are plain r²SCAN's. The spectrum is of independent electrons on a finer mesh, with the empty bands raised by HSE06's shift. Tauc's line is fitted where α is 30,000 to 200,000 per cm, and no gap is given where it ends well below the cells' lowest transitions. The index is at 633 nm, from ε∞ in a finite field, with that spectrum's dispersion.", "check_against_measurements": {"summary": "Against measurements on dense films and bulk glasses of oxides and oxynitrides, this method's mean error, and its root-mean-square error in a change, were: density 1% low and 5% (45 cases); Young's modulus 18% low and 21% (29 cases); index 1% high and 3% (34 cases); dielectric constant κ 3% low and 37% (76 cases); Tauc gap 13% low and 23% (31 cases, and 1 with no value). Over amorphous materials of all sorts, they were 1% high and 2% for 50 bond lengths, and 1% high and 13% for 53 coordination numbers. No formation energy or thermal conductivity was compared.", "properties": {"density": {"bar": "met", "least_change_taken_as_resolved": "12%"}, "Young's modulus": {"bar": "missed, with an error in a change of 21% (23% among films), against a bar of 11% and 64% for predicting no change", "least_change_taken_as_resolved": "26%"}, "refractive index": {"bar": "missed, with an error in a change of 4.1% among films, against a bar of 3.5% and 19% for predicting no change", "least_change_taken_as_resolved": "7%"}, "dielectric constant κ": {"bar": "missed, with an error in a change of 37% (45% among films), against a bar of 15% and 90% for predicting no change", "least_change_taken_as_resolved": "57%"}, "Tauc gap": {"bar": "missed, with an error in a change of 23%, against a bar of 9% and 39% for predicting no change", "least_change_taken_as_resolved": "26%"}, "mean bond length": {"bar": "missed, with an error in a change of 2.7% among films, against a bar of 2% and 22% for predicting no change", "least_change_taken_as_resolved": "4%"}, "mean coordination number": {"bar": "missed, with an error in a change of 13% (15% among films), against a bar of 10% and 69% for predicting no change", "least_change_taken_as_resolved": "17%"}}}, "atoms_in_the_cell": {"Al": 14, "B": 14, "Ba": 15, "O": 57}, "density_g_per_cm3": 3.856, "youngs_modulus_gpa": 57.055, "mean_coordination": 4.93, "mean_bond_length_angstrom": 2.214, "formation_energy_ev_per_atom": -3.026, "static_dielectric_constant": 9.197, "refractive_index": 1.665, "tauc_gap_ev": 5.175, "bulk_modulus_gpa": 46.238, "shear_modulus_gpa": 22.04, "electronic_dielectric_constant": 2.721, "hse06_gap_between_levels_at_gamma_ev": 4.686, "failures": [], "structure_from_the_learned_potential": {"cubic_cell_side_angstrom": 11.52, "positions_angstrom": {"Al": [[7.692, 4.673, 1.958], [6.005, 1.264, 7.408], [11.371, 0.148, 4.617], [1.205, 9.172, 1.035], [3.62, 3.375, 0.789], [6.807, 9.695, 6.949], [5.07, 4.049, 3.214], [0.756, 2.665, 2.339], [6.693, 6.701, 7.811], [4.566, 1.789, 5.091], [4.147, 10.158, 5.51], [9.204, 9.48, 4.731], [5.371, 6.098, 0.781], [10.521, 5.145, 3.47]], "B": [[11.348, 10.546, 10.64], [1.97, 9.75, 3.986], [11.23, 7.493, 4.582], [6.246, 4.751, 9.986], [3.917, 2.85, 7.824], [4.418, 5.221, 7.54], [3.159, 2.455, 9.978], [1.936, 9.401, 10.153], [2.142, 4.589, 7.617], [6.318, 2.938, 0.213], [7.689, 2.628, 9.462], [6.578, 10.241, 0.959], [3.28, 4.255, 5.249], [4.924, 8.289, 1.144]], "Ba": [[0.144, 2.682, 10.213], [1.945, 0.246, 7.633], [9.284, 0.252, 7.937], [6.31, 7.264, 4.361], [10.32, 6.402, 7.074], [7.595, 3.965, 5.797], [7.027, 11.454, 3.952], [0.488, 3.16, 5.632], [2.477, 6.257, 10.577], [2.174, 6.477, 3.04], [2.628, 7.683, 6.868], [3.752, 0.342, 2.0], [9.346, 0.727, 0.93], [5.021, 9.702, 9.732], [9.139, 7.799, 1.399]], "O": [[0.814, 7.067, 5.222], [2.57, 8.533, 9.354], [4.286, 2.648, 9.2], [6.631, 8.411, 8.142], [1.122, 7.466, 0.863], [2.471, 3.172, 7.744], [7.453, 9.58, 0.208], [4.829, 7.399, 2.172], [3.631, 10.054, 7.154], [2.476, 2.608, 1.829], [5.096, 6.324, 7.119], [5.252, 9.626, 1.262], [11.181, 0.759, 6.293], [6.335, 1.645, 5.722], [10.885, 6.932, 3.365], [4.135, 4.967, 4.42], [7.077, 6.063, 1.092], [1.756, 9.669, 2.623], [10.398, 8.337, 5.267], [0.718, 9.954, 9.714], [3.152, 2.909, 5.133], [10.597, 0.047, 10.195], [11.26, 10.037, 0.409], [6.662, 11.494, 1.461], [5.097, 2.342, 3.444], [7.211, 2.309, 8.22], [9.324, 5.025, 2.244], [2.424, 9.79, 11.384], [6.723, 3.389, 10.325], [7.276, 3.144, 1.122], [4.272, 1.616, 7.091], [8.113, 8.848, 3.525], [2.439, 4.972, 6.076], [4.789, 7.649, 11.447], [2.753, 3.567, 10.79], [9.847, 10.981, 4.043], [4.787, 3.945, 7.242], [7.842, 6.36, 6.577], [11.21, 2.389, 0.991], [0.866, 4.985, 8.028], [10.011, 4.73, 5.115], [3.097, 9.09, 4.498], [4.356, 4.767, 1.658], [8.867, 2.293, 9.929], [6.701, 4.67, 3.428], [6.912, 5.404, 9.027], [0.502, 4.264, 3.132], [5.087, 2.438, 0.388], [6.483, 11.176, 7.894], [2.435, 1.326, 10.008], [4.167, 0.135, 4.629], [1.186, 10.478, 4.816], [8.391, 9.951, 6.247], [5.785, 9.529, 5.518], [5.235, 5.167, 10.755], [3.239, 5.421, 8.245], [0.42, 1.463, 3.599]]}}, "structure_relaxed_by_dft": {"cubic_cell_side_angstrom": 11.467, "positions_angstrom": {"Al": [[7.706, 4.62, 1.948], [5.939, 1.222, 7.328], [11.302, 0.198, 4.613], [1.154, 9.125, 1.087], [3.668, 3.349, 0.78], [6.774, 9.643, 6.872], [5.066, 4.003, 3.203], [0.807, 2.725, 2.336], [6.682, 6.667, 7.769], [4.498, 1.741, 5.027], [4.099, 10.067, 5.491], [9.164, 9.495, 4.651], [5.366, 6.091, 0.788], [10.509, 5.165, 3.457]], "B": [[11.244, 10.569, 10.663], [1.907, 9.713, 4.033], [11.168, 7.5, 4.586], [6.28, 4.748, 9.951], [3.884, 2.778, 7.793], [4.387, 5.171, 7.578], [3.154, 2.349, 9.959], [1.873, 9.386, 10.161], [2.116, 4.542, 7.639], [6.372, 2.885, 0.189], [7.72, 2.767, 9.264], [6.623, 10.161, 0.847], [3.268, 4.227, 5.235], [4.911, 8.287, 1.171]], "Ba": [[0.133, 2.736, 10.116], [1.884, 0.213, 7.618], [9.201, 0.252, 7.969], [6.416, 7.171, 4.294], [10.241, 6.402, 7.07], [7.618, 3.864, 5.808], [6.842, 11.329, 3.82], [0.466, 3.18, 5.643], [2.461, 6.204, 10.596], [2.206, 6.498, 3.088], [2.595, 7.626, 6.897], [3.619, 0.302, 1.928], [9.559, 0.691, 1.33], [5.01, 9.679, 9.667], [9.124, 7.754, 1.31]], "O": [[0.774, 7.03, 5.257], [2.486, 8.505, 9.359], [4.275, 2.481, 9.15], [6.662, 8.377, 8.088], [1.075, 7.423, 0.878], [2.432, 3.117, 7.75], [7.362, 9.38, 0.065], [4.817, 7.39, 2.2], [3.602, 9.998, 7.144], [2.512, 2.619, 1.837], [5.051, 6.29, 7.184], [5.272, 9.622, 1.291], [11.052, 0.81, 6.273], [6.271, 1.597, 5.641], [10.84, 6.951, 3.358], [4.146, 4.93, 4.416], [7.062, 6.032, 1.136], [1.659, 9.629, 2.675], [10.345, 8.37, 5.251], [0.657, 9.969, 9.726], [3.103, 2.885, 5.091], [10.495, 0.141, 10.267], [11.17, 10.013, 0.478], [6.819, 11.419, 1.288], [5.027, 2.288, 3.381], [7.118, 2.256, 8.149], [9.335, 5.008, 2.217], [2.369, 9.767, 11.399], [6.761, 3.384, 10.251], [7.344, 3.102, 1.083], [4.207, 1.569, 7.0], [8.105, 8.846, 3.424], [2.441, 4.946, 6.081], [4.741, 7.636, 11.422], [2.789, 3.505, 10.732], [9.827, 10.976, 3.937], [4.754, 3.898, 7.253], [7.782, 6.307, 6.492], [11.22, 2.475, 0.982], [0.832, 4.936, 8.028], [9.975, 4.744, 5.09], [3.008, 9.001, 4.526], [4.376, 4.751, 1.652], [9.013, 2.708, 9.479], [6.718, 4.557, 3.421], [6.964, 5.407, 9.0], [0.563, 4.304, 3.151], [5.129, 2.411, 0.372], [6.428, 11.099, 7.833], [2.409, 1.234, 10.034], [4.105, 0.076, 4.564], [1.166, 10.489, 4.864], [8.318, 9.986, 6.129], [5.727, 9.418, 5.465], [5.253, 5.163, 10.702], [3.199, 5.359, 8.279], [0.378, 1.488, 3.547]]}}, "run_times": ["melt and quench on the learned potential PET-MAD-S 1.6 (with VASP's single points, to correct its pressure), 6 runs (100 atoms): 7,331 to 7,776 s each on 4 vCPUs (AMD EPYC).", "r²SCAN+rVV10 relaxation in VASP, 6 runs (100 atoms): 244 to 1,265 s each on 16 vCPUs (AMD EPYC, Intel Xeon).", "r²SCAN response to a field in VASP, 4 runs (100 atoms): 560 to 1,013 s each on 16 vCPUs (AMD EPYC, Intel Xeon).", "r²SCAN+rVV10 force constants in VASP, 4 runs (100 atoms): 350 to 1,020 s each on 16 vCPUs (Intel Xeon).", "r²SCAN+rVV10 elastic constants in VASP, 6 runs (100 atoms): 533 to 1,176 s each on 16 vCPUs (AMD EPYC, Intel Xeon).", "HSE06 levels in VASP, 4 runs (100 atoms): 134 to 337 s each on 16 vCPUs (AMD EPYC, Intel Xeon).", "r²SCAN optical spectrum in VASP, 4 runs (100 atoms): 423 to 597 s each on 16 vCPUs (AMD EPYC)."]}